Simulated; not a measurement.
{"material": "amorphous SiO₂/largely crystalline HfO₂ with an oxide layer of Ag", "family": "dipole layers between amorphous silica and largely crystalline hafnia", "design": {"dopant": "Ag", "codopant": null, "share": 50}, "added_cations_1e14_per_cm2": {"Ag": 7.26}, "method": "Learned potentials made this structure. NEP89 quenched the two films, and PET-MAD relaxed them, and then, with every mass set to 25 u, melted the middle of the stack at 5000 K, held it at 3200 K for 4.5 ps, cooled it to 1400 K in 9 ps and then to 100 K, and relaxed it. r²SCAN at 500 eV (PAW, Γ point, dipole correction) then relaxed it for up to 12 steps, towards 0.12 eV/Å. Atoms tagged 0 stayed where the potentials put them, and those tagged 2 moved as one body. The undoped stacks' and crystalline oxides' values were calculated beforehand in the DFT code, with the same PAW files. A threshold shift is the vacuum step of a blank, which is the same stack with a layer of HfO₂, less this stack's.", "check_against_measurements": "This method missed its check: for six elements, differences between mean shifts were 0.32 V off, where 0.25 was allowed and predicting no change gives 0.44. That supports a large change's direction, and not its size. The other quantities are unchecked. No measured shift was compared for Ag.", "limits": "There is no silicon channel, gate metal or fixed charge, and the layer was put at the interface by hand. The potentials have no explicit long-range electrostatics. PET-MAD's energies favour large dipoles more than r²SCAN's do, so it probably exaggerates differences between layers. The slab's free faces can set its gap. The melt's height is fixed by an assumed volume for each oxide, which the added thickness mostly repeats.", "note": "This is one small glass. Its step scatters from glass to glass by 0.6 to 1.2 V, depending on the layer, so only the mean of many is a prediction. A state's shares are as the DFT code divides it among the atoms, and another division would give other shares.", "zero_of_the_shifts": "The blank only adds HfO₂ to HfO₂, which should shift nothing, yet its vacuum step lies 0.26 ± 0.05 V from that of the stack with no layer, for an unknown cause. So the zero of these shifts is unsure by about that much, and those from the blank were mostly more negative than the measured ones.", "threshold_shift_of_all_cells_V": {"mean": -0.943, "standard_error": 0.082, "cells": 121, "mean_from_the_stack_with_no_layer": -0.669}, "r2SCAN": {"vacuum_step_hafnia_less_silica_eV": 0.251, "slab_gap_eV": 2.337, "highest_filled_state_shares": {"O": 0.55, "Si": 0.0, "Hf": 0.02, "Ag": 0.43}, "lowest_empty_state_shares": {"O": 0.43, "Si": 0.04, "Hf": 0.05, "Ag": 0.48}, "threshold_shift_V": -1.227, "largest_force_left_eV_per_angstrom": 0.116, "dopants": {"Ag": {"effective_coordination_number": 2.56, "oxygen_bond_angstrom": 2.25, "share_of_its_oxygens_on_Si": 0.29, "share_of_its_oxygens_on_Hf": 0.71}}, "Si_O_Si_bridges": 45, "oxygens_on_one_Si": 6, "O_O_bonds": 0}, "structure_from_the_learned_potentials": {"cell_angstrom": [10.5, 10.5, 29.0], "elements": "O O O O O O Si O Si Si Si O O O O O Si Si Si O O O O O O Si Si Si O O O Si O O O O Si O O O O Si O O O O Si Si O O Si Si O O Si O O O O O Si Si Si Si O O O Si O O O Si O O Hf O O Hf O Hf O O O Hf O Hf O O O O Hf O Hf Hf Hf Hf O O O O O O Hf O O O Hf O Hf O O O O Hf O O Hf Hf O O O Hf O O Hf O Hf O O O Hf Hf O O O Hf Hf O O O O Hf O O O Ag Ag O O Ag Ag Ag Ag Ag O Ag", "tags": "101110011011010001010010011000100001011110010000100011110011111001010101211122122221221112212111211211222111121122221212211221122111221221112221111111111111", "positions_angstrom": [[7.884, 2.671, 9.926], [5.072, 6.774, 6.651], [6.2, 5.198, 9.29], [8.036, 4.392, 11.928], [1.157, 8.33, 12.096], [7.881, 7.636, 6.314], [1.552, 8.604, 6.656], [5.514, 9.534, 14.857], [4.62, 5.391, 9.751], [4.148, 9.952, 6.489], [8.164, 0.16, 11.875], [5.034, 6.94, 10.349], [2.979, 3.093, 6.558], [3.318, 2.451, 12.335], [3.766, 5.393, 8.381], [9.77, 1.144, 8.746], [4.413, 2.364, 6.79], [7.146, 9.554, 14.434], [8.202, 1.289, 9.149], [4.05, 4.505, 10.938], [1.189, 4.68, 8.14], [5.832, 3.13, 6.482], [1.6, 0.465, 12.168], [2.469, 7.542, 7.521], [9.342, 5.638, 5.593], [0.995, 6.73, 11.76], [3.143, 0.888, 11.97], [9.357, 4.074, 6.039], [6.7, 7.83, 8.505], [0.802, 9.751, 7.52], [1.142, 6.496, 10.13], [0.252, 5.694, 9.001], [4.373, 0.968, 5.941], [9.897, 6.681, 8.001], [2.63, 5.498, 6.058], [7.811, 6.771, 10.709], [3.447, 0.871, 8.943], [8.178, 1.73, 12.31], [0.635, 9.797, 10.042], [5.884, 2.833, 11.635], [9.924, 6.3, 12.135], [7.42, 2.819, 6.762], [1.883, 1.278, 8.76], [2.009, 5.952, 12.706], [0.444, 3.66, 5.951], [4.423, 2.023, 8.378], [1.805, 4.212, 6.683], [0.62, 0.262, 8.759], [7.741, 8.093, 14.712], [3.784, 10.035, 8.081], [9.432, 7.019, 6.46], [6.34, 7.835, 6.928], [4.094, 10.403, 12.859], [9.63, 4.942, 9.911], [6.578, 6.753, 9.692], [3.084, 0.404, 15.167], [8.34, 2.939, 5.353], [7.462, 1.465, 7.695], [9.126, 3.416, 17.746], [3.714, 0.565, 10.492], [4.54, 3.555, 12.198], [8.841, 5.574, 11.173], [4.493, 0.256, 14.448], [3.541, 6.37, 7.106], [8.438, 3.956, 7.437], [7.822, 0.111, 10.243], [2.795, 9.296, 5.784], [7.483, 2.932, 11.469], [5.598, 9.187, 6.364], [9.627, 10.043, 12.172], [0.24, 7.899, 5.917], [0.618, 9.778, 11.646], [7.796, 3.112, 21.628], [3.699, 8.315, 20.016], [1.713, 0.674, 16.63], [4.83, 4.247, 13.599], [7.795, 10.113, 21.629], [3.957, 1.358, 22.126], [8.969, 1.401, 20.023], [1.292, 6.607, 23.221], [7.839, 1.36, 23.586], [10.324, 6.609, 21.827], [10.323, 3.109, 21.829], [7.995, 3.042, 19.377], [2.586, 4.858, 23.597], [1.292, 3.107, 23.221], [1.306, 8.358, 19.134], [5.296, 1.614, 14.474], [7.385, 1.463, 17.968], [7.839, 4.859, 23.584], [6.546, 3.106, 23.215], [3.956, 1.203, 19.984], [9.209, 4.858, 22.113], [2.495, 6.527, 19.448], [4.886, 4.72, 18.252], [8.1, 10.23, 19.286], [0.146, 1.358, 23.642], [1.194, 5.081, 18.796], [10.305, 4.622, 15.4], [5.4, 1.357, 23.647], [3.774, 4.974, 19.97], [6.002, 3.186, 19.212], [1.292, 10.106, 23.222], [0.145, 4.859, 23.643], [2.546, 6.611, 21.64], [6.371, 5.936, 18.861], [10.477, 8.35, 17.659], [8.912, 4.827, 19.987], [5.204, 1.289, 18.411], [10.322, 10.107, 21.83], [0.143, 1.663, 15.997], [0.872, 6.806, 16.677], [5.07, 10.107, 21.834], [6.546, 6.606, 23.215], [2.587, 1.361, 23.598], [5.399, 8.356, 23.646], [5.63, 3.4, 15.304], [9.209, 1.358, 22.114], [1.132, 9.369, 16.396], [2.544, 3.112, 21.638], [7.797, 6.611, 21.628], [8.062, 6.548, 19.535], [3.675, 6.431, 17.859], [2.587, 8.36, 23.595], [3.959, 8.357, 22.124], [6.171, 10.043, 18.979], [8.658, 1.714, 16.313], [5.399, 4.857, 23.646], [7.838, 8.359, 23.583], [8.86, 8.391, 19.914], [2.683, 10.074, 19.505], [10.328, 5.068, 17.299], [0.145, 8.356, 23.643], [5.07, 3.107, 21.834], [7.935, 0.241, 15.156], [6.546, 10.106, 23.216], [9.21, 8.357, 22.113], [9.162, 9.899, 17.658], [5.495, 5.12, 16.356], [7.53, 3.069, 15.425], [5.071, 6.606, 21.832], [3.957, 4.857, 22.125], [2.544, 10.114, 21.639], [3.702, 10.462, 17.749], [1.357, 0.817, 18.635], [1.189, 4.002, 13.848], [1.689, 6.655, 14.743], [9.127, 6.654, 17.823], [7.104, 9.828, 12.769], [4.705, 8.594, 11.737], [1.499, 2.927, 19.516], [3.359, 8.23, 16.514], [6.464, 6.749, 15.628], [5.527, 8.026, 18.549], [4.604, 2.807, 17.08], [9.194, 6.386, 14.693]]}, "structure_after_r2SCAN": {"cell_angstrom": [10.5, 10.5, 29.0], "elements": "O O O O O O Si O Si Si Si O O O O O Si Si Si O O O O O O Si Si Si O O O Si O O O O Si O O O O Si O O O O Si Si O O Si Si O O Si O O O O O Si Si Si Si O O O Si O O O Si O O Hf O O Hf O Hf O O O Hf O Hf O O O O Hf O Hf Hf Hf Hf O O O O O O Hf O O O Hf O Hf O O O O Hf O O Hf Hf O O O Hf O O Hf O Hf O O O Hf Hf O O O Hf Hf O O O O Hf O O O Ag Ag O O Ag Ag Ag Ag Ag O Ag", "tags": "101110011011010001010010011000100001011110010000100011110011111001010101211122122221221112212111211211222111121122221212211221122111221221112221111111111111", "positions_angstrom": [[7.89, 2.669, 9.92], [5.072, 6.774, 6.651], [6.209, 5.189, 9.243], [8.03, 4.372, 11.912], [1.145, 8.304, 12.078], [7.881, 7.636, 6.314], [1.552, 8.604, 6.656], [5.526, 9.502, 14.809], [4.636, 5.366, 9.74], [4.148, 9.952, 6.489], [8.157, 0.131, 11.853], [5.049, 6.905, 10.352], [2.979, 3.093, 6.558], [3.314, 2.419, 12.316], [3.766, 5.393, 8.381], [9.77, 1.144, 8.746], [4.413, 2.364, 6.79], [7.151, 9.5, 14.374], [8.202, 1.289, 9.149], [4.065, 4.445, 10.892], [1.189, 4.68, 8.14], [5.832, 3.13, 6.482], [1.602, 0.438, 12.146], [2.469, 7.542, 7.521], [9.342, 5.638, 5.593], [1.004, 6.706, 11.756], [3.148, 0.85, 11.962], [9.357, 4.074, 6.039], [6.7, 7.83, 8.505], [0.802, 9.751, 7.52], [1.144, 6.489, 10.117], [0.252, 5.694, 9.001], [4.373, 0.968, 5.941], [9.897, 6.681, 8.001], [2.63, 5.498, 6.058], [7.821, 6.745, 10.688], [3.447, 0.871, 8.943], [8.174, 1.699, 12.293], [0.638, 9.785, 10.027], [5.884, 2.789, 11.607], [9.937, 6.266, 12.116], [7.42, 2.819, 6.762], [1.883, 1.278, 8.76], [2.036, 5.919, 12.666], [0.444, 3.66, 5.951], [4.423, 2.023, 8.378], [1.805, 4.212, 6.683], [0.62, 0.262, 8.759], [7.734, 8.028, 14.615], [3.784, 10.035, 8.081], [9.432, 7.019, 6.46], [6.34, 7.835, 6.928], [4.099, 10.35, 12.823], [9.632, 4.924, 9.892], [6.584, 6.732, 9.681], [3.073, 0.341, 15.099], [8.34, 2.939, 5.353], [7.462, 1.465, 7.695], [9.123, 3.34, 17.661], [3.719, 0.552, 10.478], [4.542, 3.513, 12.173], [8.848, 5.547, 11.164], [4.494, 0.217, 14.412], [3.541, 6.37, 7.106], [8.438, 3.956, 7.437], [7.82, 0.1, 10.217], [2.795, 9.296, 5.784], [7.481, 2.906, 11.466], [5.598, 9.187, 6.364], [9.622, 10.021, 12.144], [0.24, 7.899, 5.917], [0.615, 9.754, 11.636], [7.794, 3.042, 21.538], [3.713, 8.241, 19.907], [1.696, 0.593, 16.573], [4.836, 4.237, 13.552], [7.794, 10.043, 21.539], [3.956, 1.289, 22.035], [8.963, 1.328, 19.929], [1.29, 6.538, 23.13], [7.838, 1.291, 23.495], [10.322, 6.54, 21.736], [10.321, 3.039, 21.738], [7.987, 2.97, 19.304], [2.585, 4.788, 23.506], [1.29, 3.038, 23.131], [1.3, 8.281, 19.08], [5.274, 1.586, 14.393], [7.371, 1.39, 17.898], [7.837, 4.79, 23.493], [6.545, 3.037, 23.125], [3.956, 1.133, 19.898], [9.208, 4.789, 22.023], [2.488, 6.459, 19.366], [4.874, 4.645, 18.184], [8.076, 10.161, 19.21], [0.144, 1.288, 23.551], [1.168, 5.018, 18.723], [10.361, 4.582, 15.322], [5.398, 1.287, 23.556], [3.766, 4.905, 19.884], [5.996, 3.118, 19.125], [1.291, 10.037, 23.131], [0.144, 4.789, 23.552], [2.544, 6.542, 21.549], [6.34, 5.886, 18.794], [10.447, 8.294, 17.628], [8.888, 4.765, 19.89], [5.186, 1.227, 18.326], [10.32, 10.038, 21.74], [0.152, 1.611, 15.917], [0.859, 6.757, 16.632], [5.068, 10.038, 21.743], [6.544, 6.537, 23.124], [2.585, 1.291, 23.508], [5.397, 8.287, 23.556], [5.648, 3.357, 15.253], [9.208, 1.288, 22.023], [1.102, 9.3, 16.346], [2.543, 3.043, 21.548], [7.795, 6.542, 21.538], [8.036, 6.485, 19.456], [3.648, 6.334, 17.766], [2.585, 8.29, 23.505], [3.957, 8.288, 22.034], [6.144, 9.978, 18.892], [8.675, 1.644, 16.269], [5.398, 4.788, 23.556], [7.837, 8.29, 23.493], [8.881, 8.324, 19.806], [2.691, 9.986, 19.431], [10.314, 5.006, 17.237], [0.143, 8.287, 23.553], [5.069, 3.038, 21.743], [7.959, 0.182, 15.065], [6.545, 10.037, 23.125], [9.208, 8.288, 22.023], [9.143, 9.856, 17.575], [5.528, 5.063, 16.298], [7.538, 2.987, 15.359], [5.069, 6.537, 21.742], [3.956, 4.788, 22.035], [2.543, 10.044, 21.549], [3.684, 10.41, 17.659], [1.326, 0.703, 18.568], [1.278, 3.88, 13.853], [1.702, 6.562, 14.723], [9.107, 6.584, 17.744], [7.09, 9.772, 12.704], [4.713, 8.472, 11.861], [1.494, 2.836, 19.411], [3.368, 8.159, 16.466], [6.484, 6.694, 15.581], [5.568, 7.962, 18.426], [4.599, 2.75, 16.984], [9.174, 6.315, 14.673]]}, "run_times": ["melt and quench of 2 cells with the learned potential PET-MAD, 64 runs (156 atoms): 2,082 to 5,046 s each on 4 vCPUs (AMD EPYC, Intel Xeon).", "r²SCAN relaxation, 124 runs (156 atoms): 103 to 966 s each on 16 vCPUs (AMD EPYC, Intel Xeon).", "HSE06 single point, 4 runs (156 atoms): 426 to 676 s each on 16 vCPUs (AMD EPYC, Intel Xeon)."]}